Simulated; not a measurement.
{"material": "amorphous Hf₀.₈Zr₀.₂O₂ on GaN", "family": "amorphous insulators on GaN and silicon carbide", "design": {"channel": "GaN", "host": "Hf", "guest": "Zr", "share": 0.2, "nitrogen": 0}, "what": "one cell of amorphous Hf₀.₈Zr₀.₂O₂", "formula": "Hf28Zr7O70", "method": "Quenched from the melt with the learned potential PET-MAD, which also gave the vibrations, and relaxed with its cell in r²SCAN (our DFT code). The gap with vibrations is from one snapshot, so its difference from the gap at rest is noisy. A gap is at Γ. It passes over one filled level for every 20 anions, and up to as many empty ones that are spread over fewer than ten atoms. The optical permittivity is from r²SCAN in VASP.", "check_against_measurements": {"summary": "Barriers for holes were compared with 18 photoemission values from three groups, mostly of simple oxides on GaN. A change of insulator within one group's values was 0.63 eV off, against 1.03 eV for predicting no change, but among the metal oxides alone it was hardly better than predicting no change. Barriers for electrons failed the same check (1.6 eV off, no better than no change), and oxynitrides, the interface's own dipole and the other properties are unchecked.", "properties": {"barrier for holes": {"bar": "missed, with an error in a change of 0.63 eV, where 0.5 was allowed and predicting no change gives 1.03", "least_change_taken_as_resolved": "0.65 eV"}}, "failed": {"barrier for electrons": "an error in a change of 1.63 eV, against a bar of 0.50 and 1.60 for predicting no change"}}, "caveats": ["The hybrid's gaps of these glasses can miss those of real films by about 2 eV either way. Silica's is 9.9 eV against a measured 8.9 (Afanas'ev and Stesmans, 2000), and MgO's barriers on GaN are 2.3 eV for holes and 0.1 for electrons, against a measured 1.2 and 2.8 (Supardan and colleagues, 2019)."], "caution": "Some of these results are doubtful; see the notes after them.", "quench_ps": 13.8, "partly_crystallised": false, "density_g_cm3": 8.047, "optical_permittivity_zz": 4.132, "gap_ev": {"r2scan": 4.626, "hse06": 5.725, "dielectric_dependent_pbe0": 6.413, "dielectric_dependent_pbe0_with_vibrations": 6.356}, "cations": {"Hf": {"anions_around": 6.286, "median_bond_angstrom": 2.097}, "Zr": {"anions_around": 6.429, "median_bond_angstrom": 2.116}}, "largest_force_left_ev_angstrom": 0.041, "structure_from_learned_potential": {"lattice_angstrom": [[11.204, 0.0, 0.0], [0.0, 11.204, 0.0], [0.0, 0.0, 11.204]], "sites_fractional": [["Hf", 0.1421, 0.0033, 0.9838], ["O", 0.8074, 0.1405, 0.4867], ["O", 0.6624, 0.6338, 0.633], ["Hf", 0.1462, 0.8456, 0.3908], ["O", 0.2318, 0.0162, 0.3702], ["O", 0.8533, 0.7356, 0.09], ["O", 0.2715, 0.9348, 0.8723], ["O", 0.3773, 0.6744, 0.058], ["O", 0.8125, 0.955, 0.6527], ["O", 0.7722, 0.9234, 0.0007], ["O", 0.1463, 0.5893, 0.1621], ["O", 0.5455, 0.3087, 0.9854], ["O", 0.2497, 0.2488, 0.5305], ["O", 0.6574, 0.1081, 0.1454], ["Zr", 0.3377, 0.3416, 0.6499], ["Hf", 0.7902, 0.5902, 0.1755], ["Zr", 0.7663, 0.4819, 0.6908], ["O", 0.6095, 0.1661, 0.3629], ["Hf", 0.3024, 0.8737, 0.6973], ["Hf", 0.0915, 0.4693, 0.0453], ["O", 0.6228, 0.3911, 0.3382], ["Hf", 0.7569, 0.0986, 0.9968], ["Hf", 0.9711, 0.7105, 0.9288], ["O", 0.4571, 0.3316, 0.4855], ["O", 0.015, 0.3188, 0.9665], ["O", 0.3433, 0.7079, 0.7816], ["O", 0.0001, 0.4462, 0.455], ["Hf", 0.3799, 0.3078, 0.0529], ["O", 0.0725, 0.6729, 0.4166], ["O", 0.7387, 0.6289, 0.3509], ["O", 0.9053, 0.3941, 0.7763], ["O", 0.7805, 0.3806, 0.5393], ["Hf", 0.2993, 0.084, 0.2176], ["Hf", 0.9248, 0.2809, 0.4712], ["O", 0.2575, 0.4237, 0.9953], ["Zr", 0.4037, 0.8112, 0.1739], ["O", 0.1455, 0.1261, 0.1276], ["O", 0.0386, 0.179, 0.363], ["O", 0.7148, 0.4391, 0.1043], ["Hf", 0.6272, 0.2816, 0.5065], ["Hf", 0.1105, 0.5124, 0.3144], ["O", 0.2215, 0.015, 0.6389], ["Hf", 0.8375, 0.3767, 0.9531], ["Hf", 0.5907, 0.2691, 0.8082], ["Hf", 0.906, 0.897, 0.151], ["Zr", 0.6938, 0.2781, 0.218], ["O", 0.1887, 0.355, 0.7499], ["Hf", 0.8239, 0.7706, 0.6957], ["O", 0.9325, 0.5554, 0.2713], ["O", 0.4285, 0.4899, 0.8565], ["Zr", 0.5662, 0.5133, 0.9967], ["Hf", 0.9033, 0.6145, 0.4473], ["Hf", 0.8528, 0.9697, 0.4778], ["Hf", 0.1493, 0.1097, 0.5133], ["O", 0.469, 0.7413, 0.5734], ["O", 0.4937, 0.5968, 0.3954], ["O", 0.4577, 0.9563, 0.7309], ["O", 0.0177, 0.2066, 0.6108], ["O", 0.9171, 0.5319, 0.02], ["O", 0.4192, 0.2399, 0.7742], ["O", 0.1197, 0.6068, 0.9148], ["O", 0.5642, 0.6557, 0.8738], ["O", 0.9289, 0.0635, 0.0912], ["O", 0.8031, 0.6779, 0.8596], ["O", 0.5904, 0.3987, 0.6696], ["O", 0.5626, 0.8121, 0.2971], ["O", 0.6892, 0.4451, 0.8646], ["O", 0.0285, 0.9533, 0.4879], ["Hf", 0.0467, 0.2669, 0.784], ["O", 0.0332, 0.8633, 0.0059], ["O", 0.796, 0.9464, 0.2949], ["O", 0.2346, 0.7851, 0.5514], ["O", 0.5151, 0.8764, 0.012], ["O", 0.4618, 0.4512, 0.1433], ["O", 0.8493, 0.2839, 0.2988], ["O", 0.8292, 0.2515, 0.0854], ["O", 0.3609, 0.5269, 0.6149], ["O", 0.6321, 0.9314, 0.4928], ["O", 0.0827, 0.3675, 0.1999], ["O", 0.6691, 0.8458, 0.7786], ["O", 0.3602, 0.128, 0.0208], ["O", 0.8185, 0.7792, 0.5004], ["O", 0.6013, 0.0804, 0.8755], ["Hf", 0.3013, 0.6028, 0.9203], ["Hf", 0.3367, 0.6515, 0.4772], ["O", 0.0364, 0.8617, 0.2569], ["O", 0.279, 0.5017, 0.3806], ["O", 0.3629, 0.2593, 0.2275], ["O", 0.6212, 0.1654, 0.6485], ["Hf", 0.6715, 0.7789, 0.9533], ["O", 0.8882, 0.6004, 0.627], ["Hf", 0.6188, 0.7306, 0.4474], ["Hf", 0.9922, 0.2117, 0.1888], ["Zr", 0.6155, 0.9975, 0.3029], ["Hf", 0.6299, 0.9871, 0.6711], ["O", 0.3035, 0.7628, 0.3237], ["O", 0.9805, 0.7897, 0.7722], ["O", 0.6358, 0.6563, 0.0894], ["O", 0.2723, 0.9242, 0.1185], ["Hf", 0.4408, 0.0041, 0.9165], ["O", 0.7715, 0.2227, 0.8661], ["O", 0.4528, 0.9947, 0.2317], ["Zr", 0.4438, 0.427, 0.3294], ["Hf", 0.4947, 0.6106, 0.7123], ["O", 0.0803, 0.1107, 0.8623]]}, "structure_after_r2scan": {"lattice_angstrom": [[11.583, 0.245, 0.212], [0.245, 11.242, 0.032], [0.212, 0.032, 10.716]], "sites_fractional": [["Hf", 0.13, 0.9978, 0.9857], ["O", 0.8321, 0.1424, 0.4727], ["O", 0.643, 0.6325, 0.6214], ["Hf", 0.145, 0.851, 0.4079], ["O", 0.2163, 0.0155, 0.3464], ["O", 0.8465, 0.7371, 0.0854], ["O", 0.2651, 0.9426, 0.862], ["O", 0.3918, 0.6798, 0.078], ["O", 0.8006, 0.9642, 0.6334], ["O", 0.7821, 0.9317, 0.0018], ["O", 0.1676, 0.5806, 0.1266], ["O", 0.5689, 0.3032, 0.997], ["O", 0.2496, 0.2534, 0.5344], ["O", 0.64, 0.1035, 0.1522], ["Zr", 0.3224, 0.3446, 0.6614], ["Hf", 0.7984, 0.5842, 0.1762], ["Zr", 0.7612, 0.4904, 0.6887], ["O", 0.6254, 0.162, 0.3788], ["Hf", 0.3122, 0.8666, 0.692], ["Hf", 0.0879, 0.4519, 0.0139], ["O", 0.6079, 0.3848, 0.3316], ["Hf", 0.7175, 0.0927, 0.9849], ["Hf", 0.9731, 0.7046, 0.9264], ["O", 0.4496, 0.3343, 0.4964], ["O", 0.0017, 0.2996, 0.9759], ["O", 0.3405, 0.7059, 0.8115], ["O", 0.9987, 0.4537, 0.4391], ["Hf", 0.3946, 0.3121, 0.024], ["O", 0.0935, 0.6695, 0.4118], ["O", 0.7463, 0.6305, 0.3621], ["O", 0.9002, 0.3886, 0.7752], ["O", 0.7761, 0.3798, 0.5386], ["Hf", 0.3053, 0.0954, 0.2038], ["Hf", 0.9261, 0.2878, 0.4592], ["O", 0.2566, 0.4146, 0.9839], ["Zr", 0.4145, 0.8172, 0.1883], ["O", 0.1605, 0.1389, 0.1039], ["O", 0.0496, 0.19, 0.3492], ["O", 0.7225, 0.4328, 0.1114], ["Hf", 0.6188, 0.2976, 0.5083], ["Hf", 0.1158, 0.5185, 0.2945], ["O", 0.2598, 0.0071, 0.5996], ["Hf", 0.8267, 0.3636, 0.9538], ["Hf", 0.5905, 0.2739, 0.8055], ["Hf", 0.9067, 0.8944, 0.1546], ["Zr", 0.6975, 0.2642, 0.2213], ["O", 0.1704, 0.346, 0.7641], ["Hf", 0.8342, 0.785, 0.6927], ["O", 0.9505, 0.5921, 0.2547], ["O", 0.4344, 0.4991, 0.8875], ["Zr", 0.5721, 0.5212, 0.0096], ["Hf", 0.9169, 0.6284, 0.4414], ["Hf", 0.8819, 0.9743, 0.4597], ["Hf", 0.1575, 0.1151, 0.5022], ["O", 0.44, 0.7372, 0.5836], ["O", 0.4771, 0.5926, 0.3961], ["O", 0.4634, 0.9391, 0.7395], ["O", 0.0225, 0.2129, 0.5996], ["O", 0.9151, 0.5209, 0.0147], ["O", 0.4137, 0.2711, 0.8091], ["O", 0.1172, 0.6007, 0.899], ["O", 0.5758, 0.6616, 0.8763], ["O", 0.9707, 0.0473, 0.104], ["O", 0.8098, 0.6773, 0.8545], ["O", 0.5858, 0.4088, 0.6734], ["O", 0.5647, 0.8068, 0.2901], ["O", 0.69, 0.4487, 0.8666], ["O", 0.045, 0.9704, 0.5157], ["Hf", 0.0344, 0.255, 0.7783], ["O", 0.0433, 0.842, 0.0194], ["O", 0.7861, 0.9508, 0.2923], ["O", 0.2151, 0.7734, 0.5703], ["O", 0.5302, 0.8764, 0.0238], ["O", 0.4533, 0.454, 0.1364], ["O", 0.856, 0.2968, 0.2819], ["O", 0.8171, 0.2182, 0.0735], ["O", 0.3475, 0.5235, 0.6327], ["O", 0.6085, 0.9081, 0.5007], ["O", 0.0782, 0.3759, 0.1863], ["O", 0.6821, 0.8548, 0.7852], ["O", 0.3857, 0.1337, 0.0229], ["O", 0.8678, 0.7927, 0.5002], ["O", 0.583, 0.0791, 0.8696], ["Hf", 0.2923, 0.6023, 0.9622], ["Hf", 0.3161, 0.6426, 0.4842], ["O", 0.0038, 0.8738, 0.3025], ["O", 0.2724, 0.4976, 0.3764], ["O", 0.3605, 0.2677, 0.2217], ["O", 0.6085, 0.1687, 0.6436], ["Hf", 0.684, 0.7782, 0.9604], ["O", 0.8768, 0.6045, 0.6259], ["Hf", 0.5934, 0.7104, 0.4495], ["Hf", 0.9985, 0.2135, 0.1694], ["Zr", 0.6081, 0.9916, 0.318], ["Hf", 0.6252, 0.9874, 0.6709], ["O", 0.3018, 0.7716, 0.3342], ["O", 0.9785, 0.8024, 0.774], ["O", 0.648, 0.6531, 0.1005], ["O", 0.2989, 0.9362, 0.0952], ["Hf", 0.4283, 0.9855, 0.9266], ["O", 0.7598, 0.2185, 0.8507], ["O", 0.4457, 0.0, 0.2598], ["Zr", 0.4285, 0.4129, 0.3233], ["Hf", 0.4826, 0.6104, 0.7299], ["O", 0.0692, 0.0954, 0.8517]]}, "notes_on_the_results": {"known_limit": "Against 12 measured cases on GaN and SiC, ten of this method's conduction edges were within about 0.8 eV, as often high as low. MgO's was about 3 eV too low, and that of an oxide of Al and Ti 1.5 eV too high. So a change in the barrier for electrons between insulators was no better than predicting none. "}, "run_times": ["r²SCAN and HSE06 on the channel's crystal in our DFT code (4 atoms): 11 s on 16 vCPUs (Intel Xeon).", "melt, quench and vibrations of the glass with PET-MAD, 6 runs (105 atoms): 1,433 to 2,146 s each on 4 vCPUs (AMD EPYC).", "r²SCAN relaxation of the glass in our DFT code, 6 runs (105 atoms): 159 to 619 s each on 16 vCPUs (AMD EPYC, Intel Xeon).", "levels of the glass in our DFT code, once with HSE06 and twice with dielectric-dependent PBE0, 6 runs (105 atoms): 418 to 557 s each on 16 vCPUs (AMD EPYC).", "melt and quench of the insulator on the channel with PET-MAD, 10 runs (282 atoms): 700 to 2,130 s each on 16 vCPUs (AMD EPYC, Intel Xeon).", "r²SCAN relaxation of the stack in our DFT code, 10 runs (372 atoms): 416 to 819 s each on 16 vCPUs (AMD EPYC, Intel Xeon)."]}